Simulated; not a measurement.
{"formula": "PbS2", "space_group": "Pnnm", "property": "Bader charges", "method": {"name": "r²SCAN+rVV10, with Bader's analysis of the density", "program": "our DFT code", "known_error": "In our tests on over 100 crystals, our DFT code's and VASP's mean charges of an element differed by 0.01 e in the median, and by about 0.3 e at most, in perchlorates, where our DFT code's match a calculation with all the electrons."}, "notes": ["A Bader charge is not an oxidation state: in a salt it's usually smaller, and in an alloy it also counts how the atoms share the space.", "Our own script averages the atoms' charges, and gives any maximum of the density on a bond between two like atoms of a non-metal or metalloid to those atoms.", "The values leave out spin–orbit coupling.", "The remaining notes are on the crystal's structure and ground state.", "With spin–orbit coupling a gap in r²SCAN+rVV10 is usually too narrow, so it needn't be nearer the real one than the gap without."], "caution": "The crystal's structure or ground state is in some doubt; see the notes after the results.", "values": {"mean_charges_e": {"Pb": 1.07, "S": -0.54}, "mean_basin_volumes_Å3": {"Pb": 25.7, "S": 28.4}}, "structure": {"cell": {"a": 5.369, "b": 7.07, "c": 4.348}, "sites": [["Pb", "2a", 0, 0, 0], ["S", "4g", 0.1446, 0.4023, 0]], "relaxed_in": "r²SCAN+rVV10", "starting_structure": "a calculated one from the Open Quantum Materials Database"}, "ground_state": {"method": "r²SCAN+rVV10", "program": "our DFT code", "energy_above_hull_meV_per_atom": 109, "magnetic_order": "none"}, "notes_on_the_results": {"notes": ["The remaining notes are on the crystal's structure and ground state.", "Another structure of this formula, one from the Materials Project in space group I4/mcm, lies 82 meV per atom below the crystal.", "Spin–orbit coupling narrows the gap in r²SCAN+rVV10 little, if at all. In our tests on such compounds of Pb, Bi or Po, that gap was typically 20 to 30% narrower than HSE06's, which may itself be too wide."]}, "run_times": {"this_property": ["Our DFT code, r²SCAN+rVV10 single point with Bader charges (6 atoms, 240 k-points): 12 s on 4 vCPUs (AMD EPYC)."]}}